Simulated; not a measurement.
{"property": "hyperfine couplings of a paramagnetic defect, as ESR and ENDOR would see them", "host": "wurtzite AlN", "formula": "AlN", "defect": "Ga on a site of Al next to a vacancy of N", "symbol": "Ga_Al–v_N", "charge": 2, "spin_S": "1/2", "method": "Every coupling is calculated by DFT, and not measured, in the plane-wave PAW program VASP 6.6.1 (a patched build), with the tensors as in Szász, Hornos, Marsman and Gali (Phys. Rev. B 88, 075202). Each is under its method's name: the screened hybrid HSE06; DD-PBE0, an unscreened hybrid with a share of 1/ε∞ = 0.236 of exact exchange (with ε∞ from r²SCAN in our DFT code); the meta-GGA r²SCAN; or the GGA PBEsol. With less exact exchange a trapped carrier tends to spread further. The cell has 160 sites, on r²SCAN's lattice from our DFT code, with the Γ point alone, a cutoff of 405 eV and the PAW files Al_GW, Ga_d_GW and N. The starting structure and the spin came from an earlier search over sites, shapes and spins, in r²SCAN and HSE06 in our DFT code. HSE06 relaxed it at that spin, aiming at forces under 0.05 eV/Å. Each method was then made self-consistent at that one structure and spin, from HSE06's orbitals. To show the one k-point's error, which is probably smaller in the hybrids, PBEsol was also run on a 2×2×2 Monkhorst–Pack mesh. The contact term includes VASP's perturbative term for the core's polarisation at N, which VASP finds with a GGA's potential in every method. It leaves out the frozen core's polarisation at Al and Ga. The calculation is scalar-relativistic, with no spin–orbit coupling, and so has no g shift and no orbital term. It has no vibrations either. Nuclear spins, moments and abundances are from EasySpin's table, after Stone (IAEA INDC(NDS)-0658 and 0650).", "lab_check": "For nuclei other than transition-metal guests' own, the method passed its check against 73 measured couplings of 45 centres: HSE06's median error in a coupling's size was 7%, with 65 within 30%. DD-PBE0's was 7%, r²SCAN's 10% and PBEsol's 19%. HSE06's median error in 16 measured quadrupole couplings' sizes was 8%, and 58 of 71 centres had the point group of their source's model. Signs weren't checked, and many of the measured values were read from abstracts or from others' tables. Another 8 measured centres have no finished calculation.", "known_error": "In tests in HSE06 on a few centres, the largest coupling of the atom with the most spin changed by up to 7% in a cell twice as large (5 centres, in SiC, AlN, Si₃N₄ and HfO₂), by up to 3% with a higher cutoff and finer grids (9 centres), and by under 1% when relaxed further (10). In the first two of those tests, weaker couplings changed by up to 11% and 6%. All of those were at the Γ point. For five more centres in smaller cells of InGaZnO₄, In₂O₃ and ZnO, three of them at a mean-value point, the higher cutoff and finer grids changed none by over 4%. In narrower gaps the spin reaches further, and the errors are larger: for Se⁺ in Si, in PBEsol, 512 sites on a mesh changed the nearest Si's coupling by about 20%, and a weaker one by over a factor of two. Each PAW file was tested on a few small radicals or free ions, against all-electron X2C in PySCF in the same functional, with the coupling's operator by our own code. Each isotope below has VASP's error in a for the worst test with s-like spin, and for the worst with pure p or d spin, whose a comes from polarisation alone, where there was such a test. Those errors are percentages of the all-electron HSE06 value, and a positive one lies on the side away from zero. With p or d spin, much of r²SCAN's and PBEsol's difference from HSE06 in a is this error in the core's treatment, so b and the atoms' spins compare the functionals more fairly. The field gradients weren't tested in that way. Quadrupole couplings of B, Zn, Ga, Ge and In may be somewhat off. Searching 61 defects again, with three times the random moves, found a lower state at 7 of their 183 stable charges (4%).", "definitions": "Couplings are for H = S·A·I, with the state's whole spin S, and include the sign of the isotope's magnetic moment. The isotropic part a is the contact term. The axial part b is half of the dipolar principal value of largest size, so an axial tensor has a + 2b along its axis and a − b across it. At g = 2, 28.0 MHz splits a line by 1 mT. Vzz is the electric field gradient's principal value of largest size, and η is |Vxx − Vyy|/|Vzz|. In the methods other than HSE06, b and Vzz are from the principal values whose axes lie nearest to HSE06's. An atom's spin is the net spin, in electrons, of all the space that is nearer to it than to any other atom, so a vacancy's is shared among its neighbours. The parts by angular momentum are those within its PAW sphere, which misses much of a diffuse orbital and can take in some of a neighbour's. Places are in Å from the defect's middle. They and the axes are in the Cartesian frame of the primitive cell below. A small v is a vacancy.", "notes": ["The quadrupole coupling of Al may be somewhat too small, through its PAW file."], "structure_in_HSE06": {"in_words": "One Ga lies on a 4-fold site of Al, with 3 N at 1.89 to 1.90 Å. A 4-fold site of N is empty, 2.03 Å from the Ga.", "atoms_as_element_x_y_z_spin": ["Ga -0.83 0.48 0.32 0.22", "N -0.71 2.25 -0.35 0.03", "N -2.30 -0.51 -0.35 0.03", "N -0.71 0.41 2.22 0.05", "Al 2.56 0.52 0.34 0.18", "Al 0.83 -2.48 0.34 0.18", "Al 0.83 -0.48 -2.76 0.07"]}, "spin_on_all_atoms_by_element": {"HSE06": {"Al": 0.48, "Ga": 0.22, "N": 0.3}, "DD-PBE0": {"Al": 0.48, "Ga": 0.22, "N": 0.3}, "r²SCAN": {"Al": 0.46, "Ga": 0.22, "N": 0.32}, "PBEsol": {"Al": 0.47, "Ga": 0.21, "N": 0.32}, "PBEsol on the mesh": {"Al": 0.45, "Ga": 0.21, "N": 0.34}}, "isotopes": {"⁶⁹Ga": {"I": "3/2", "γ/2π_MHz/T": 10.248, "Q_barn": 0.171, "natural_abundance_percent": 60.108, "tests_on_radicals": {"with s-like spin": {"all_electron_a_in_HSE06_MHz": 1783, "VASP's_error_percent": {"HSE06": -1, "r²SCAN": -3, "PBEsol": 0}}, "with pure p spin": {"all_electron_a_in_HSE06_MHz": -310, "VASP's_error_percent": {"HSE06": 22, "r²SCAN": 31, "PBEsol": 5}}, "VASP's_error_in_b_in_HSE06_percent": -2}}, "²⁷Al": {"I": "5/2", "γ/2π_MHz/T": 11.103, "Q_barn": 0.1466, "natural_abundance_percent": 100.0, "tests_on_radicals": {"with s-like spin": {"all_electron_a_in_HSE06_MHz": 640, "VASP's_error_percent": {"HSE06": -1, "r²SCAN": -5, "PBEsol": 0}}, "with pure p spin": {"all_electron_a_in_HSE06_MHz": -118, "VASP's_error_percent": {"HSE06": 4, "r²SCAN": 11, "PBEsol": -4}}, "VASP's_error_in_b_in_HSE06_percent": 0}}, "¹⁴N": {"I": "1", "γ/2π_MHz/T": 3.078, "Q_barn": 0.02044, "natural_abundance_percent": 99.632, "tests_on_radicals": {"with s-like spin": {"all_electron_a_in_HSE06_MHz": 127, "VASP's_error_percent": {"HSE06": 2, "r²SCAN": 13, "PBEsol": 5}}, "with pure p spin": {"all_electron_a_in_HSE06_MHz": 26.2, "VASP's_error_percent": {"HSE06": 6, "r²SCAN": 67, "PBEsol": 22}}, "VASP's_error_in_b_in_HSE06_percent": 3}}}, "about_the_shells": "No symmetry was imposed on the runs. The approximate point group has those of the crystal's operations that keep the nearby atoms within 0.07 Å (0.2 Å in a flexible network, if its bonds match), and the main spins and their couplings within 15%, in HSE06 or on a mesh if one was run. Spins and tensors are averaged over it, since the supercell and its k-point often have less symmetry than the defect. Where they split like nuclei by more than that, the group found is too low. A shell is the nuclei of one element that lie about as far from the defect's middle and whose principal values match within about 5% of the largest, by symmetry or by chance. Its values are their mean, and its place, neighbours and axis are those of one of them. Only the defect's own atoms, those with the most spin and the most strongly coupled are given, and none that lies nearly as close to the defect's image in the next cell. The values are for one frozen structure, whose spin can be gathered on fewer atoms than ESR finds. A real centre that hops or tunnels between like distortions shows their average, and one on another of the host's sites may differ.", "approximate_point_group": "Cs", "shells": [{"nucleus": "⁶⁹Ga", "count": 1, "role": "the defect's own and the one with the most spin in HSE06", "place_Å": "-0.83 0.48 0.32", "neighbours": "3 N at 1.89 to 1.90 Å", "spin_on_each_atom": {"HSE06": 0.222, "DD-PBE0": 0.22, "r²SCAN": 0.216, "PBEsol": 0.209, "PBEsol on the mesh": 0.206}, "spin_in_its_sphere_in_HSE06": {"s": 0.01, "p": 0.059, "d": 0.009}, "isotropic_a_MHz": {"HSE06": 156, "DD-PBE0": 152, "r²SCAN": 168, "PBEsol": 192, "PBEsol on the mesh": 166}, "axial_b_MHz": {"HSE06": 40.1, "DD-PBE0": 40.2, "r²SCAN": 41.3, "PBEsol": 39.8, "PBEsol on the mesh": 39.7}, "principal_values_in_HSE06_MHz": [236, 116, 116], "axis_of_b_in_HSE06": "0.81 -0.47 -0.34", "quadrupole_coupling_eQVzz/h_MHz": {"HSE06": 73.6, "DD-PBE0": 73.7, "r²SCAN": 70.6, "PBEsol": 69.7, "PBEsol on the mesh": 69.0}, "η_in_HSE06": 0.07}, {"nucleus": "²⁷Al", "count": 2, "place_Å": "2.56 0.52 0.34", "from_the_nearest_atom_with_the_most_spin_Å": 3.39, "neighbours": "3 N at 1.83 to 1.84 Å", "spin_on_each_atom": {"HSE06": 0.185, "DD-PBE0": 0.184, "r²SCAN": 0.179, "PBEsol": 0.175, "PBEsol on the mesh": 0.172}, "spin_in_its_sphere_in_HSE06": {"s": 0.005, "p": 0.024, "d": 0.006}, "isotropic_a_MHz": {"HSE06": 40.2, "DD-PBE0": 39.5, "r²SCAN": 50.8, "PBEsol": 50.9, "PBEsol on the mesh": 46.0}, "axial_b_MHz": {"HSE06": 10.8, "DD-PBE0": 10.8, "r²SCAN": 10.7, "PBEsol": 10.6, "PBEsol on the mesh": 10.5}, "principal_values_in_HSE06_MHz": [61.8, 29.5, 29.2], "axis_of_b_in_HSE06": "0.82 0.48 0.33", "quadrupole_coupling_eQVzz/h_MHz": {"HSE06": 24.9, "DD-PBE0": 24.9, "r²SCAN": 23.6, "PBEsol": 23.8, "PBEsol on the mesh": 23.7}, "η_in_HSE06": 0.11}, {"nucleus": "²⁷Al", "count": 1, "place_Å": "0.84 -0.49 2.79", "from_the_nearest_atom_with_the_most_spin_Å": 3.13, "neighbours": "4 N at 1.88 to 1.89 Å", "spin_on_each_atom": {"HSE06": 0.004, "DD-PBE0": 0.004, "r²SCAN": 0.002, "PBEsol": 0.005, "PBEsol on the mesh": 0.005}, "spin_in_its_sphere_in_HSE06": {"s": 0.001, "p": -0.001}, "isotropic_a_MHz": {"HSE06": 10.8, "DD-PBE0": 10.9, "r²SCAN": 11.6, "PBEsol": 12.8, "PBEsol on the mesh": 15.1}, "axial_b_MHz": {"HSE06": 0.4, "DD-PBE0": 0.41, "r²SCAN": 0.34, "PBEsol": 0.49, "PBEsol on the mesh": 0.46}, "principal_values_in_HSE06_MHz": [11.6, 10.4, 10.4], "axis_of_b_in_HSE06": "0.06 -0.03 1.00", "quadrupole_coupling_eQVzz/h_MHz": {"HSE06": 0.83, "DD-PBE0": 0.82, "r²SCAN": 0.75, "PBEsol": 0.75, "PBEsol on the mesh": 0.7}, "η_in_HSE06": 0.65}, {"nucleus": "²⁷Al", "count": 2, "caution": "Some of these results are doubtful; see the notes after them.", "place_Å": "-2.29 3.13 0.27", "from_the_nearest_atom_with_the_most_spin_Å": 3.02, "neighbours": "4 N at 1.87 to 1.91 Å", "spin_on_each_atom": {"HSE06": 0.004, "DD-PBE0": 0.004, "r²SCAN": 0.004, "PBEsol": 0.005, "PBEsol on the mesh": 0.004}, "spin_in_its_sphere_in_HSE06": {"s": 0.001, "p": 0.001, "d": 0.001}, "isotropic_a_MHz": {"HSE06": 9.3, "DD-PBE0": 9.46, "r²SCAN": 9.86, "PBEsol": 10.8, "PBEsol on the mesh": 6.54}, "axial_b_MHz": {"HSE06": 0.69, "DD-PBE0": 0.7, "r²SCAN": 0.75, "PBEsol": 0.75, "PBEsol on the mesh": 0.75}, "principal_values_in_HSE06_MHz": [10.7, 8.68, 8.54], "axis_of_b_in_HSE06": "0.86 -0.25 -0.44", "quadrupole_coupling_eQVzz/h_MHz": {"HSE06": 2.65, "DD-PBE0": 2.66, "r²SCAN": 2.58, "PBEsol": 2.58, "PBEsol on the mesh": 2.53}, "η_in_HSE06": 0.96, "notes_on_the_results": {"caution": ["Between the one k-point and the mesh, PBEsol differs by over a third in this shell's largest hyperfine coupling, so every method is rough there."]}}, {"nucleus": "¹⁴N", "count": 1, "place_Å": "-0.71 0.41 2.22", "from_the_nearest_atom_with_the_most_spin_Å": 1.9, "neighbours": "3 Al at 1.88 to 1.91 Å and 1 Ga at 1.90 Å", "spin_on_each_atom": {"HSE06": 0.046, "DD-PBE0": 0.046, "r²SCAN": 0.049, "PBEsol": 0.048, "PBEsol on the mesh": 0.047}, "spin_in_its_sphere_in_HSE06": {"s": 0.002, "p": 0.032}, "isotropic_a_MHz": {"HSE06": 5.58, "DD-PBE0": 5.51, "r²SCAN": 6.79, "PBEsol": 4.71, "PBEsol on the mesh": 3.69}, "core's_part_of_a_in_HSE06_MHz": -2.34, "axial_b_MHz": {"HSE06": 2.51, "DD-PBE0": 2.53, "r²SCAN": 2.75, "PBEsol": 2.51, "PBEsol on the mesh": 2.44}, "principal_values_in_HSE06_MHz": [10.6, 3.1, 3.06], "axis_of_b_in_HSE06": "-0.48 0.27 0.84", "quadrupole_coupling_eQVzz/h_MHz": {"HSE06": 1.49, "DD-PBE0": 1.49, "r²SCAN": 1.52, "PBEsol": 1.49, "PBEsol on the mesh": 1.45}, "η_in_HSE06": 0.18}, {"nucleus": "²⁷Al", "count": 2, "caution": "Some of these results are doubtful; see the notes after them.", "place_Å": "5.52 0.42 0.27", "from_the_nearest_atom_with_the_most_spin_Å": 6.35, "neighbours": "4 N at 1.87 to 1.92 Å", "spin_on_each_atom": {"HSE06": 0.003, "DD-PBE0": 0.003, "r²SCAN": 0.003, "PBEsol": 0.003, "PBEsol on the mesh": 0.003}, "spin_in_its_sphere_in_HSE06": {"s": 0.001, "p": 0.001}, "isotropic_a_MHz": {"HSE06": 8.64, "DD-PBE0": 8.75, "r²SCAN": 9.35, "PBEsol": 10.1, "PBEsol on the mesh": 4.33}, "axial_b_MHz": {"HSE06": 0.46, "DD-PBE0": 0.46, "r²SCAN": 0.51, "PBEsol": 0.45, "PBEsol on the mesh": 0.49}, "principal_values_in_HSE06_MHz": [9.55, 8.27, 8.09], "axis_of_b_in_HSE06": "0.67 0.60 0.43", "quadrupole_coupling_eQVzz/h_MHz": {"HSE06": 3.3, "DD-PBE0": 3.3, "r²SCAN": 3.2, "PBEsol": 3.2, "PBEsol on the mesh": 3.17}, "η_in_HSE06": 0.98, "notes_on_the_results": {"caution": ["Between the one k-point and the mesh, PBEsol differs by over a third in this shell's largest hyperfine coupling, so every method is rough there."]}}, {"nucleus": "²⁷Al", "count": 1, "place_Å": "0.83 -0.48 -2.76", "from_the_nearest_atom_with_the_most_spin_Å": 3.63, "neighbours": "3 N at 1.82 Å", "spin_on_each_atom": {"HSE06": 0.065, "DD-PBE0": 0.065, "r²SCAN": 0.058, "PBEsol": 0.064, "PBEsol on the mesh": 0.064}, "spin_in_its_sphere_in_HSE06": {"s": -0.001, "p": 0.003, "d": 0.003}, "isotropic_a_MHz": {"HSE06": -7.21, "DD-PBE0": -7.36, "r²SCAN": -5.73, "PBEsol": -1.93, "PBEsol on the mesh": -1.46}, "axial_b_MHz": {"HSE06": 2.18, "DD-PBE0": 2.17, "r²SCAN": 1.93, "PBEsol": 2.28, "PBEsol on the mesh": 2.37}, "principal_values_in_HSE06_MHz": [-9.39, -9.39, -2.84], "axis_of_b_in_HSE06": "0.00 0.00 1.00", "quadrupole_coupling_eQVzz/h_MHz": {"HSE06": 28.2, "DD-PBE0": 28.2, "r²SCAN": 27.0, "PBEsol": 27.0, "PBEsol on the mesh": 27.0}, "η_in_HSE06": 0.01}, {"nucleus": "¹⁴N", "count": 2, "place_Å": "2.38 0.41 2.17", "from_the_nearest_atom_with_the_most_spin_Å": 3.71, "neighbours": "4 Al at 1.84 to 1.92 Å", "spin_on_each_atom": {"HSE06": 0.029, "DD-PBE0": 0.029, "r²SCAN": 0.031, "PBEsol": 0.029, "PBEsol on the mesh": 0.03}, "spin_in_its_sphere_in_HSE06": {"s": 0.002, "p": 0.019}, "isotropic_a_MHz": {"HSE06": 4.82, "DD-PBE0": 4.77, "r²SCAN": 5.57, "PBEsol": 4.04, "PBEsol on the mesh": 3.17}, "core's_part_of_a_in_HSE06_MHz": -1.4, "axial_b_MHz": {"HSE06": 1.58, "DD-PBE0": 1.58, "r²SCAN": 1.73, "PBEsol": 1.51, "PBEsol on the mesh": 1.55}, "principal_values_in_HSE06_MHz": [7.97, 3.27, 3.21], "axis_of_b_in_HSE06": "0.50 0.28 0.82", "quadrupole_coupling_eQVzz/h_MHz": {"HSE06": 0.45, "DD-PBE0": 0.45, "r²SCAN": 0.47, "PBEsol": 0.44, "PBEsol on the mesh": 0.41}, "η_in_HSE06": 0.24}], "agreement_between_methods": {"about": "Each is against HSE06. The overlap is 1 − Σ|s − s′|/Σ(|s| + |s′|) over all atoms, and is 1 where their spins are the same. The counts and the mean are over the shells above that have a principal value of 5 MHz or more in HSE06, and the mean is of the changes' sizes, in the principal value whose axis lies nearest to that of HSE06's largest. DD-PBE0 has nearly HSE06's share of exact exchange in this host, so their agreement is little test.", "DD-PBE0": {"overlap_of_the_atoms'_spins": 1.0, "shells_with_the_same_sign_of_a": "8 of 8", "same_strongest_shell": true, "mean_change_in_the_largest_principal_value_percent": 1}, "r²SCAN": {"overlap_of_the_atoms'_spins": 0.97, "shells_with_the_same_sign_of_a": "8 of 8", "same_strongest_shell": true, "mean_change_in_the_largest_principal_value_percent": 12}, "PBEsol": {"overlap_of_the_atoms'_spins": 0.97, "shells_with_the_same_sign_of_a": "8 of 8", "same_strongest_shell": true, "mean_change_in_the_largest_principal_value_percent": 20}}, "host_crystal": {"space_group": "P6_3mc", "primitive_cell_Å": ["3.1071 0.0000 0.0000", "-1.5536 2.6908 0.0000", "0.0000 0.0000 4.9789"], "supercell_matrix": [[-4, 0, 0], [1, -2, 2], [2, 5, 0]], "nearest_image_Å": 12.4}, "run_times": ["a rough start in PBEsol or PBEsol+U, an HSE06 relaxation, and the couplings in HSE06 and then in the three other methods, and in PBEsol on a mesh, in VASP (159 atoms): 2,107 s on 16 vCPUs (AMD EPYC)."]}